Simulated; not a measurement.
{"formula": "CaNbF6", "space_group": "C2/m", "property": "electric field gradients and quadrupole couplings", "method": {"name": "r²SCAN", "program": "dft", "known_error": "In our tests on 74 crystals, none a known magnet or with a U, 83 quadrupole couplings lay typically 10% from the measured ones, but small ones can be far off, and in four salts with nearly degenerate d orbitals Fe's Mössbauer splittings were mostly 1.6 to 3 times too large."}, "notes": ["The gradients are for atoms at rest. Vzz is the tensor's principal value of largest size. A coupling is the size of eQVzz/h, for the isotope's tabulated quadrupole moment Q (Stone, IAEA, INDC(NDS)-0833, 2021). A site's number counts its element's sites in the structure's order.", "The gradients are those of the magnetic state, whose order, uneven filling of the orbitals or slight distortion can give a site a gradient or an asymmetry that the structure's symmetry forbids. Where it makes a site's atoms differ, the largest is given. An NQR line leaves out the hyperfine field of that order, which would split it.", "The remaining notes are on the crystal's structure and ground state.", "r²SCAN can choose the wrong magnetic order, or give one to a crystal that really has none."], "caution": "The crystal's structure or ground state is in some doubt; see the notes after the results.", "structure": {"cell": {"a": 10.017, "b": 6.092, "c": 5.872, "beta": 122.55}, "sites": [["Ca", "2a", 0, 0, 0], ["Nb", "2d", 0, 0.5, 0.5], ["F", "4i", 0.2665, 0, 0.2531], ["F", "8j", 0.0006, 0.2624, 0.7312]], "relaxed_in": "r²SCAN", "starting_structure": "a calculated one, made by putting other elements into a structure from the Materials Project or the Crystallography Open Database and relaxing it with the learned potential PET-OMat"}, "values": {"sites": {"Ca": {"Vzz_1e21_V_per_m2": 0.22, "asymmetry": 0.07, "isotope": "43Ca", "quadrupole_coupling_size_MHz": 0.216, "highest_NQR_line_MHz": 0.046}, "Nb": {"Vzz_1e21_V_per_m2": -13.7, "asymmetry": 0.02, "Vzz_axis": "at 57° to its shortest bond (to F)", "isotope": "93Nb", "quadrupole_coupling_size_MHz": 106, "highest_NQR_line_MHz": 17.6}, "F1": {"Vzz_1e21_V_per_m2": 6.19, "asymmetry": 0.44}, "F2": {"Vzz_1e21_V_per_m2": 6.22, "asymmetry": 0.44}}}, "ground_state": {"method": "r²SCAN", "program": "dft", "energy_above_hull_meV_per_atom": 28, "magnetic_order": "ferromagnetic", "kind_of_order_is_decided_in_this_method": false}, "notes_on_the_results": {"notes": ["By Löwdin's projections, Nb's d orbitals hold 2.84 electrons, and dxy + dx²−y² − (dxz + dyz)/2 − dz² is −0.66, with z along the axis of Vzz. These counts move charge from anions to cations, so they compare only between sites with like neighbours, and to about 0.03 electron. A positive imbalance makes Vzz more positive, but uneven p orbitals, which aren't counted, often outweigh it.", "The remaining notes are on the crystal's structure and ground state.", "The crystal's structure is within 0.1 Å of space group R-3m.", "The crystal's relaxation began in space group Fm-3m with 8 atoms in the primitive cell, and didn't keep that symmetry.", "The magnetic order is undecided, since the lowest states are too close to rank with confidence.", "The gap depends on the order: in r²SCAN and on the same k-points, another state, with opposed spins and no net moment, has a gap that is 0.07 eV wider.", "Without a U, the gap in r²SCAN of a compound with moments on an open d shell can be several times too narrow."]}, "run_times": {"this_property": ["r²SCAN single point with electric field gradients (32 atoms, 72 k-points, spin-polarised): 48 s on 16 vCPUs (AMD EPYC).", "r²SCAN single point (32 atoms, 72 k-points, spin-polarised): 72 s on 16 vCPUs (AMD EPYC).", "Together these used 32 vCPU-minutes."]}}